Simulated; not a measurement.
{"formula": "CsTbCdSe3", "space_group": "Cmcm", "property": "band gap under pressure", "method": {"name": "r²SCAN+rVV10, from cells of slightly less and more volume with the shape and atoms relaxed, at 0 K", "program": "our DFT code", "known_error": "In our tests of r²SCAN on nine mostly stiff crystals without moments, the gap's dE/d ln V was on average 1.0 eV from the measured one and its dE/dP 7 meV per GPa, though a soft crystal's error per GPa can be many times that; none of those tests used our PAW files with 4f in the core."}, "notes": ["With 4f held in the core, the band edges are those of the other electrons, and the real crystal may have a 4f level between them.", "The remaining notes are on the crystal's structure and ground state.", "Tb is calculated as trivalent, with its 4f electrons held in the core, so their moment and levels are left out. Its PAW file is pslibrary's, regenerated with an added f projector that was set by agreement with VASP.", "The gap in r²SCAN+rVV10 is usually too narrow, but the 4f levels that are left out, above all Pr's and Tb's, can really lie inside a wide gap, and make the real one narrower still."], "structure": {"cell": {"a": 4.254, "b": 15.818, "c": 11.094}, "sites": [["Cs", "4c", 0, 0.257, 0.25], ["Tb", "4a", 0, 0, 0], ["Cd", "4c", 0, 0.5427, 0.25], ["Se", "4c", 0, 0.9405, 0.25], ["Se", "8f", 0, 0.3787, 0.5449]], "relaxed_in": "r²SCAN+rVV10", "starting_structure": "a measured one from the Crystallography Open Database"}, "values": {"gap_slope_with_pressure_meV_per_GPa": null, "gap_slope_with_log_volume_eV": null, "least_direct_gap_slope_with_log_volume_eV": -1.01, "hydrostatic_bulk_modulus_GPa": 25.8}, "ground_state": {"method": "r²SCAN+rVV10", "program": "our DFT code", "energy_above_hull_meV_per_atom": 0, "band_gap_eV": 2.61, "magnetic_order_without_4f_moments": "none"}, "notes_on_the_results": {"notes": ["With 2% less and more volume (steps of 0.02 in ln V), and the shape and atoms relaxed, the pressure changes by +0.54 and −0.49 GPa, which is a bulk modulus of 25.8 GPa. Each 1% of volume changes a by 0.21%, b by 0.58% and c by 0.21%.", "The r²SCAN+rVV10 gap changes by −36 meV when squeezed and by +2 meV when stretched. Those make no single slope, as the bottom of the conduction bands moves to another k-point when stretched. The squeezed side alone gives a dE/d ln V of 1.82 eV and the stretched side 0.09, and neither counts as a result.", "The least direct gap changes by +19 meV when squeezed and by −22 meV when stretched, so its dE/d ln V is −1.01 eV and its dE/dP is 39.0 meV per GPa."]}, "run_times": {"this_property": ["Our DFT code, r²SCAN+rVV10 relaxation in a fixed cell, 6 runs (12 atoms, 120 k-points): from 14 s (1 step) to 26 s (4 steps) on 16 vCPUs (AMD EPYC), summing to 1.9 min.", "Our DFT code, r²SCAN+rVV10 single point with band energies, 3 runs (12 atoms, 24 k-points, bands at 54 k-points): 8 to 11 s each on 16 vCPUs (AMD EPYC), summing to 30 s.", "Together these used 39 vCPU-minutes."]}}